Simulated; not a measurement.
{"formula": "Fr2AgBiCl6", "space_group": "Fm-3m", "property": "spin–orbit splittings at the band edges", "method": {"name": "r²SCAN with spin–orbit coupling", "program": "dft", "known_error": "In our tests on 11 semiconductors with no atom heavier than tellurium, r²SCAN's split-off energies were typically 5% under the measured ones (in Carrier and Wei, arXiv:cond-mat/0403409), while its gaps are usually too narrow, and its spin splittings have had only one test against measurement (Sakano et al., arXiv:1205.3005)."}, "notes": ["The bands, and so the gap, were made self-consistent with spin–orbit coupling, with no atom moved.", "The crystal has an inversion, which with time reversal keeps every level twofold, so no band's spins are split.", "The remaining notes are on the crystal's structure and ground state.", "Nearly all the compounds of Fr from which the hull is built are copies of like elements' compounds, so a missing competing phase is likelier than usual.", "r²SCAN+rVV10 puts Cu's and Ag's filled d levels too high, so such a compound's gap is typically 1 to 2 eV too narrow, and can close.", "With spin–orbit coupling a gap in r²SCAN+rVV10 is usually too narrow, so it needn't be nearer the real one than the gap without."], "values": {"r²SCAN_gap_without_the_coupling_eV": 2.17, "r²SCAN_gap_with_the_coupling_eV": 1.74, "valence_top_at": "X", "conduction_bottom_at": "Γ", "valence_spin_splitting_meV": 0, "valence_spin_splitting_coefficient_α_eV_Å": 0, "conduction_spin_splitting_meV": 0, "conduction_spin_splitting_coefficient_α_eV_Å": 0}, "structure": {"cell": {"a": 10.763}, "sites": [["Fr", "8c", 0.25, 0.25, 0.25], ["Ag", "4a", 0, 0, 0], ["Bi", "4b", 0.5, 0.5, 0.5], ["Cl", "24e", 0.2489, 0, 0]], "relaxed_in": "r²SCAN+rVV10", "starting_structure": "a guess, made by putting other elements into another crystal's structure, with its cell estimated from like compounds, by learned potentials and a fit to DFT's volumes"}, "ground_state": {"method": "r²SCAN+rVV10", "program": "dft", "energy_above_hull_meV_per_atom": 0, "magnetic_order": "none"}, "notes_on_the_results": {"notes": ["Without the coupling, the conduction edge at L has three levels within 1.97 eV. With it, the second pair of levels there lies 1.98 eV higher than the first, and the third 2.91 eV higher. The closest fit to one threefold level has a split-off energy of 1.67 eV. That doesn't count as a value, since levels so far apart may be unrelated, and fit by chance.", "Without the coupling, the valence edge isn't a threefold level that lies clear of the other bands, so it gets no split-off energy."]}, "run_times": {"this_property": ["r²SCAN single point, 2 runs (10 atoms): 7 s (5×5×5 k-mesh) and 11 s (3×3×3 k-mesh) on 4 vCPUs (Intel Xeon).", "r²SCAN single point with band energies, 2 runs (10 atoms, 3×3×3 k-mesh): 9 s (bands at 14 k-points) and 20 s (bands at 22 k-points) on 4 vCPUs (Intel Xeon).", "r²SCAN+SOC single point with band energies (10 atoms, 3×3×3 k-mesh, with a search for the band edges over many further k-points): 75 s on 16 vCPUs (Intel Xeon).", "Together these used 23 vCPU-minutes."]}}